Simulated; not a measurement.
{"formula": "NbSbO4", "space_group": "Pna2_1", "property": "second-order optical susceptibility", "method": {"name": "r²SCAN perturbation theory to third order, for the electrons at low frequency with the ions held", "program": "The DFT code, with our own scripts for the figures over directions", "known_error": "In our tests on 17 crystals with gaps over 1.5 eV in r²SCAN, a main entry was typically 15% from the one measured with infrared light and at worst 3 times it, in NaNO₂, and small entries were far rougher."}, "notes": ["The response has local fields but no excitons, and keeps r²SCAN's own gap, which is about 3.0 eV on its k-mesh, though a mesh can miss the band edges.", "d is half of χ⁽²⁾, in Voigt's notation with x, y and z along a, b and c. Symmetry, and Kleinman's at low frequency, gives the entries that aren't listed, and all change sign in the inverted crystal.", "A powder's d is Kurtz and Perry's root mean square over orientations, which ignores phase matching. The largest d is a size, without its sign.", "The values leave out spin–orbit coupling.", "The remaining notes are on the crystal's structure and ground state.", "The gap in r²SCAN is typically 20 to 30% too narrow, by our tests."], "values": {"powder_d_pm_per_V": 3.96, "largest_d_with_pump_and_harmonic_polarised_alike_pm_per_V": 6.75, "light_polarised_for_that_d": "along c", "d_pm_per_V": {"d33": 6.75, "d31": -5.33, "d32": -0.03}, "refractive_indices_for_light_polarised": {"along a": 2.38, "along b": 2.35, "along c": 2.387}, "miller_ratio_pm_per_V": 0.04}, "measured": ["Measured: refractive index 2.42 (stibiocolumbite, at 589 nm, least principal value).", "Measured: refractive index 2.4588 (stibiocolumbite, at 589 nm, greatest principal value, natural mineral, may contain Ta).", "Measured: refractive index 2.419 (stibiocolumbite, single crystal, at 589 nm, middle principal value).", "Measured: refractive index 2.419 (stibiocolumbite, at 589 nm, middle principal value, natural mineral, may contain Ta).", "Measured: refractive index 2.44 (stibiocolumbite, at 589 nm, middle principal value)."], "structure": {"cell": {"a": 5.567, "b": 4.93, "c": 11.915}, "sites": [["Nb", "4a", 0.1066, 0.014, 0], ["Sb", "4a", 0.0405, 0.4521, 0.253], ["O", "4a", 0.0768, 0.7025, 0.4361], ["O", "4a", 0.138, 0.2188, 0.5373], ["O", "4a", 0.1474, 0.8343, 0.8359], ["O", "4a", 0.1729, 0.1667, 0.1462]], "relaxed_in": "r²SCAN", "starting_structure": "a measured one from the Crystallography Open Database"}, "ground_state": {"method": "r²SCAN", "program": "dft", "energy_above_hull_meV_per_atom": 0, "magnetic_order": "none"}, "notes_on_the_results": {"notes": ["Miller's ratio is the powder's d over the cube of the mean linear susceptibility. The run bounds its own numerical error at 0.05 pm/V in an entry of d."]}, "run_times": {"this_property": ["r²SCAN DFPT Raman tensors and χ⁽²⁾ with their ground state (24 atoms, 24 k-points, 40-point k-mesh for the density and further k-points of its own for the field's response): 79 s on 16 vCPUs (AMD EPYC)."]}}